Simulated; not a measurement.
{"formula": "Ag3ZnAl2", "space_group": "Pmmn", "property": "relaxed structure and formation energy", "method": {"name": "r²SCAN", "program": "dft", "known_error": "On alloys and other crystals with few anions or none in our tests, it missed measured formation enthalpies by 0.05 eV per atom and volumes by 1.5% on average. Its competing phases and elements may have used any of our builds. Put on one zero, their energies agreed within 0.13 meV per atom in nine of ten, but about one magnetic run in fifty ended in another state."}, "notes": ["A learned potential took the relaxation's first steps, and DFT finished it. No distortion of lower symmetry was looked for, except any that an order of spins or orbitals brings, so the crystal may be unstable against one.", "The hull is built from a list of measured and predicted phases of these elements, in the same method. Most of those were relaxed by a learned potential and then loosely by DFT, which in a few left the potential's cell as it was.", "In our tests the cohesive energies of 22 transition metals missed by 0.4 eV per atom on average, and a compound carries its elements' errors in proportion.", "The states at the Fermi level are averaged over about 0.1 eV.", "A label such as Ag1 counts that element's sites, in the structure's order.", "The formation energy is relative to fcc Ag, hcp Zn and fcc Al.", "Our list of phases has no other structure of this formula, so none was compared."], "structure": {"origin_choice": 2, "cell": {"a": 4.666, "b": 8.711, "c": 4.749}, "sites": [["Ag", "2a", 0.25, 0.25, 0.095], ["Ag", "4e", 0.25, 0.5819, 0.1025], ["Zn", "2b", 0.25, 0.75, 0.5947], ["Al", "4e", 0.25, 0.0846, 0.5894]], "relaxed_in": "r²SCAN", "before_relaxation": {"source": "a calculated one from the Alexandria database", "space_group": "Pmmn", "origin_choice": 2, "cell": {"a": 4.759, "b": 8.808, "c": 4.774}, "sites": [["Ag", "2a", 0.25, 0.25, 0.0943], ["Ag", "4e", 0.25, 0.5813, 0.1048], ["Zn", "2b", 0.25, 0.75, 0.5954], ["Al", "4e", 0.25, 0.0852, 0.5893]]}}, "values": {"formation_energy_eV_per_atom": -0.038, "energy_above_hull_meV_per_atom": 10, "cohesive_energy_eV_per_atom": 2.91, "band_gap_eV": 0.0, "states_at_fermi_level_per_eV_per_atom": 0.25, "unenhanced_sommerfeld_coefficient_mJ_per_K2_per_mol_of_atoms": 0.6, "density_g_per_cm3": 7.62, "volume_Å3_per_atom": 16.09, "magnetic_order": "none", "dimensions_of_bonding": 3, "is_polar": false, "nearest_neighbours_Å": {"Ag–Al": 2.73, "Ag–Zn": 2.76}, "neighbours": {"Ag1": "4 Al (2 at 2.75 and 2 at 2.80 Å), 2 Zn at 2.76 Å and 6 Ag (2 at 2.89 and 4 at 2.91 Å) [anticuboctahedron]", "Ag2": "4 Al (1 at 2.73, 2 at 2.75 and 1 at 2.84 Å), 2 Zn at 2.76 and 2.82 Å and 6 Ag at 2.89 to 2.93 Å [anticuboctahedron]", "Zn": "6 Ag (4 at 2.76 and 2 at 2.82 Å) and 6 Al (4 at 2.88 and 2 at 2.91 Å) [anticuboctahedron]", "Al": "6 Ag at 2.73 to 2.84 Å, 3 Zn (2 at 2.88 and 1 at 2.91 Å) and 3 Al (1 at 2.88 and 2 at 2.89 Å) [anticuboctahedron]"}, "lowest_mixture_of_other_formulas": [{"formula": "AgAl", "space_group": "Pmmn", "share_of_atoms": 0.583, "formation_energy_eV_per_atom": -0.043, "structure_is_from": "Alexandria"}, {"formula": "AgZn2", "space_group": "Fd-3m", "share_of_atoms": 0.25, "formation_energy_eV_per_atom": -0.048, "structure_is_by_analogy": true}, {"formula": "Ag3Al", "space_group": "R3", "share_of_atoms": 0.167, "formation_energy_eV_per_atom": -0.064, "structure_is_from": "the Materials Project"}], "energy_above_that_mixture_meV_per_atom": 10}, "notes_on_the_results": {"notes": ["The relaxed crystal is itself among the listed phases, one from Alexandria.", "No lower state came from starting with parallel spins."]}, "run_times": {"relaxation_and_ground_state": ["The learned potential PET-MAD, first guess at the structure, which DFT may not use (12 atoms): 13 s on 4 vCPUs (AMD EPYC).", "r²SCAN single point, 5 runs (12 atoms): from 11 s (180 k-points, light settings) to 24 s (448 k-points) on 4 vCPUs (AMD EPYC), summing to 87 s.", "r²SCAN relaxation (12 atoms, 192 k-points, 5 steps): 12 s on 16 vCPUs (AMD EPYC).", "r²SCAN single point with band energies (12 atoms, 216 k-points, bands at 212 k-points): 13 s on 16 vCPUs (AMD EPYC).", "Together these used 13 vCPU-minutes."]}}